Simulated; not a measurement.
{"formula": "Ca2In2O5", "space_group": "Pnma", "property": "effective masses", "method": {"name": "r²SCAN without spin–orbit coupling or phonons, as the bare bands' conductivity masses, averaged over each edge's carriers at 300 K", "program": "The DFT code and BoltzTraP2 26.3.1", "known_error": "In our tests against HSE06 with spin–orbit coupling, r²SCAN's mean masses were 8% off for the electrons of 12 semiconductors and 13% off for the holes of nine, which were mostly too light."}, "notes": ["A carrier's mass is the harmonic mean over directions.", "The distance to the next band is the least at one k-point, among the states within 0.1 eV of the edge.", "Values are capped at 50 mₑ. A heavier mass is only rough, and the interpolation's noise can make it far too light.", "The remaining notes are on the crystal's structure and ground state.", "The gap of an oxide of Zn, Cd, In or tetravalent Sn in r²SCAN is often half the real one."], "caution": "The crystal's structure or ground state is in some doubt; see the notes after the results.", "structure": {"cell": {"a": 5.847, "b": 15.05, "c": 5.807}, "sites": [["Ca", "8d", 0.0603, 0.1105, 0.4831], ["In", "4a", 0, 0, 0], ["In", "4c", 0.0748, 0.25, 0.9545], ["O", "4c", 0.4273, 0.25, 0.8801], ["O", "8d", 0.054, 0.6399, 0.8888], ["O", "8d", 0.1995, 0.5298, 0.3038]], "relaxed_in": "r²SCAN", "starting_structure": "a calculated one from the Materials Project"}, "values": {"electron_mass_mₑ": 0.38, "electron_masses_by_direction_mₑ": {"along a": 0.36, "along b": 0.39, "along c": 0.41}, "electron_density_of_states_mass_mₑ": 0.38, "effective_density_of_conduction_states_at_300_K_per_cm3": 5.8e+18, "conduction_bottom_at": "Γ", "distance_to_the_next_conduction_band_eV": 0.65, "hole_mass_mₑ": 1.2, "hole_masses_by_direction_mₑ": {"along a": 0.66, "along c": 1.1, "along b": "over 50"}, "hole_density_of_states_mass_mₑ": 2.7, "effective_density_of_valence_states_at_300_K_per_cm3": 1.1e+20, "valence_top_at": "Γ", "distance_to_the_next_valence_band_eV": 0.0}, "ground_state": {"method": "r²SCAN", "program": "dft", "energy_above_hull_meV_per_atom": 70, "magnetic_order": "none"}, "notes_on_the_results": {"notes": ["Holes, whose edge lies at Γ: 0.66 mₑ along a, 1.12 along c and 1400 along b, with a harmonic mean of 1.25. Their density-of-states mass, with all bands and valleys, is 2.73 mₑ. Two bands meet at the edge.", "The remaining notes are on the crystal's structure and ground state.", "Learned potentials relaxed some other structures of this formula and put them higher, and DFT didn't calculate them, so one may still be lower."]}, "run_times": {"this_property": ["r²SCAN single point with band energies, 6 runs (36 atoms, 18 k-points): from 12 s (bands at 27 k-points) to 1.9 min (bands at 320 k-points) on 16 vCPUs (AMD EPYC), summing to 5.1 min.", "BoltzTraP2, band interpolation and Boltzmann transport (36 atoms, 4 bands, 251 irreducible k-points): 5 s on 4 vCPUs (AMD EPYC).", "Together these used 82 vCPU-minutes."]}}